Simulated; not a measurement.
{"formula": "Rb3Ac2ScS6", "space_group": "C2/m", "property": "spin–orbit splittings at the band edges", "method": {"name": "r²SCAN with spin–orbit coupling", "program": "dft", "known_error": "In our tests on 11 semiconductors with no atom heavier than tellurium, r²SCAN's split-off energies were typically 5% under the measured ones (in Carrier and Wei, arXiv:cond-mat/0403409), while its gaps are usually too narrow, and its spin splittings have had only one test against measurement (Sakano et al., arXiv:1205.3005)."}, "notes": ["The bands, and so the gap, were made self-consistent with spin–orbit coupling, with no atom moved.", "The crystal has an inversion, which with time reversal keeps every level twofold, so no band's spins are split.", "Coordinates of k are in the reciprocal axes of the conventional cell.", "The remaining notes are on the crystal's structure and ground state.", "The gap in r²SCAN+rVV10 is typically 20 to 30% too narrow, by our tests."], "structure": {"cell": {"a": 7.347, "b": 12.721, "c": 8.003, "beta": 107.88}, "sites": [["Rb", "2a", 0, 0, 0], ["Rb", "4g", 0, 0.3309, 0], ["Sc", "2d", 0, 0.5, 0.5], ["Ac", "4h", 0, 0.1664, 0.5], ["S", "4i", 0.2646, 0, 0.6982], ["S", "8j", 0.217, 0.3489, 0.6977]], "relaxed_in": "r²SCAN+rVV10", "starting_structure": "a calculated one from the Alexandria database"}, "values": {"r²SCAN_gap_without_the_coupling_eV": 2.79, "r²SCAN_gap_with_the_coupling_eV": 2.73, "valence_top_at": "Γ", "conduction_bottom_at": "zone-boundary point k = (0, 1, 0)", "valence_spin_splitting_meV": 0, "valence_spin_splitting_coefficient_α_eV_Å": 0, "conduction_spin_splitting_meV": 0, "conduction_spin_splitting_coefficient_α_eV_Å": 0}, "ground_state": {"method": "r²SCAN+rVV10", "program": "dft", "energy_above_hull_meV_per_atom": 42, "magnetic_order": "none"}, "notes_on_the_results": {"notes": ["Without the coupling, neither edge is a threefold level that lies clear of the other bands, so no split-off energy is given."]}, "run_times": {"this_property": ["r²SCAN single point, 2 runs (12 atoms): 22 s (3×3×3 k-mesh) and 25 s (5×5×5 k-mesh) on 4 vCPUs (Intel Xeon).", "r²SCAN single point with band energies (12 atoms, 3×3×3 k-mesh, bands at 77 k-points): 12 s on 16 vCPUs (Intel Xeon).", "r²SCAN single point with band energies, 2 runs (12 atoms, 3×3×3 k-mesh): 30 s (bands at 17 k-points) and 41 s (bands at 35 k-points) on 4 vCPUs (Intel Xeon).", "r²SCAN+SOC single point with band energies (12 atoms, 3×3×3 k-mesh, with a search for the band edges over many further k-points): 4.0 min on 16 vCPUs (Intel Xeon).", "Together these used 76 vCPU-minutes."]}}